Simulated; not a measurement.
{"formula": "Cs2NbSCl5", "space_group": "I4mm", "property": "refractive index and optical absorption", "method": {"name": "r²SCAN+rVV10 by independent particles, moved to HSE06's gap, without excitons, local fields, phonons or spin–orbit coupling", "program": "dft", "known_error": "In our tests on 54 crystals with direct gaps over 1.2 eV, it missed the refractive index measured below the gap by 3% on average, while Abbe numbers were about a quarter too high, and absorption near the edge was often only half the measured."}, "notes": ["The onsets share the error of HSE06's gap. We have no test on such crystals, and in our tests on other compounds of early transition metals HSE06 was usually wider than the measured gap, mostly an edge of absorption, by 0.4 to 1.0 eV.", "The remaining notes are on the crystal's structure and ground state.", "The gap of a halide in r²SCAN+rVV10 is typically 25 to 35% too narrow, by our tests."], "structure": {"cell": {"a": 7.179, "c": 10.374}, "sites": [["Cs", "4b", 0, 0.5, 0], ["Nb", "2a", 0, 0, 0.2287], ["S", "2a", 0, 0, 0.0172], ["Cl", "2a", 0, 0, 0.4798], ["Cl", "8c", 0.2371, 0.2371, 0.2525]], "relaxed_in": "r²SCAN+rVV10", "starting_structure": "a calculated one from the Alexandria database"}, "values": {"refractive_index_at_long_wavelengths": 1.96, "electronic_permittivity": 3.83, "refractive_index_at_589_nm": 2.04, "refractive_index_at_589_nm_by_polarisation": {"across c": 1.96, "along c": 2.2}, "birefringence_at_long_wavelengths": 0.18, "birefringence_at_589_nm": 0.239, "abbe_number": 13, "onset_of_direct_absorption_at_1_per_μm_eV": 3.58, "onset_above_band_gap_eV": 0.58, "onset_of_direct_absorption_at_10_per_μm_eV": 3.72, "direct_absorption_at_589_nm_per_μm": 0, "efficiency_of_an_ideal_solar_cell_0.5_μm_thick_by_direct_absorption_percent": 1.4}, "ground_state": {"method": "r²SCAN+rVV10", "program": "dft", "energy_above_hull_meV_per_atom": 0, "magnetic_order": "none"}, "notes_on_the_results": {"notes": ["Every transition is moved up by 0.83 eV, which makes the least direct gap 3.06 eV, as in HSE06. The band gap in HSE06 is 3.00 eV, and without phonons nothing is absorbed between the two.", "The transition across r²SCAN+rVV10's least direct gap, at Γ, is weak: its Kane energy 2|p|²/m is 0.01 eV, as a mean over polarisations (0.02 across c and 0.00 along c). That is summed over the 2 transitions within about 0.03 eV of the lowest. The first transition at that point whose mean Kane energy is 1 eV or more lies 1.05 eV higher.", "Direct absorption that is under 1 per μm, but can still matter in a thick piece, begins at the least direct gap of 3.06 eV.", "Some polarisation reaches 1 per μm at 3.40 eV, and at 3.68 eV all of them do, a spread of 0.28 eV. By axis, it is first reached at 3.40 eV across c and 3.57 eV along c. In between, the strongest absorption falls back to 0.48 per μm, at 3.50 eV.", "Up to 10 eV, the mean ε₂, smoothed by 0.1 eV, has peaks of 6.9 at 4.3 eV, 1.5 at 5.3 eV and 3.7 at 6.6 eV.", "Sunlight (AM1.5G) offers 1.9 mA/cm² above the band gap of 3.00 eV, of which a film 500 nm thick on a mirror, with no reflection at its front, absorbs 0.6 by direct transitions. With only the radiative loss of a perfect absorber with that gap, a film's efficiency would be 1.4%."]}, "run_times": {"this_property": ["HSE06 single point with band energies (9 atoms, 75 k-points, bands at 5 k-points): 24 s on 16 vCPUs (AMD EPYC).", "r²SCAN+rVV10 single point with independent-particle optics (9 atoms, 75 k-points, 89 bands, k·p interpolation between the k-points): 45 s on 4 vCPUs (Intel Xeon).", "r²SCAN+rVV10 single point with independent-particle optics (9 atoms, 75 k-points, 1 k-point for the optics, 23 empty bands): 35 s on 4 vCPUs (Intel Xeon).", "Together these used 12 vCPU-minutes."]}}